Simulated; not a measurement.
{"material": "amorphous Ta₀.₈Mg₀.₂O₂.₂ on SiGe₃", "family": "amorphous insulators on silicon, germanium and other cubic channels", "design": {"channel": "SiGe3", "host": "Ta", "guest": "Mg", "share": 0.2, "nitrogen": 0}, "what": "one periodic stack of amorphous Ta₀.₈Mg₀.₂O₂.₂ and SiGe₃(001), with two interfaces", "formula": "Mg8Ta32Ge64O104Si24", "method": "A stack is periodic, with two abrupt interfaces on SiGe₃(001), and has no native oxide, interlayer, hydrogen or fixed charge. The insulator has just enough extra anions to take the electrons of the faces' cut bonds. The channel is an unstrained, ordered cell of eight atoms, and not a random alloy. The insulator was melted and quenched between the faces by the learned potential PET-MAD, with every mass set to 25 u, under restraints that keep the channel whole, its back bonds free of anions, the anions apart and the film unpolarised. Then r²SCAN relaxed it for up to about eight steps at one k-point, with the channel's inner planes held, and lined up the two sides by the potentials at their atoms. The insulator's edges are medians over 6 cells of the glass alone, which PET-MAD quenched and r²SCAN relaxed. They are from PBE0 with 1/ε∞ of exact exchange, in one snapshot of PET-MAD's zero-point and 300 K vibrations. The channel's edges are HSE06's at r²SCAN's lattice, with the valence edge raised as spin–orbit coupling raises r²SCAN's. The code is our DFT code, but for the channel's lattice and spin–orbit shift and the glass's ε∞, which are VASP's.", "check_against_measurements": {"summary": "This method failed its check, against internal photoemission from one group on 12 channels and photoemission from seven groups on silicon. Between channels, a change in the insulator's conduction edge over the channel's valence edge was 0.68 eV off (root mean square), where 0.5 was allowed and predicting no change gives 0.70. A change of insulator was 0.69 eV off for electrons, against 0.64, and 0.87 for holes, against 0.92. Without silica, both were about twice as far off as predicting no change. Against internal photoemission, the conduction edges of insulators other than silica lay 0.5 eV too low on silicon, on average, and 0.5 eV too high on germanium. Barriers for holes were 0.7 eV too high on average, and Al₂O₃'s and HfO₂'s on silicon 0.9 to 2.3 eV too high. Nine of the alloy channels weren't compared, SiGe among them. The channel's gap, which the barrier for electrons subtracts, is unchecked, as are the density, the permittivity and the bonds.", "properties": {}}, "caveats": ["The potential feels no long-range field, and it sets where the ions near the interface end up, and so the interface's dipole. Melting eight pairs again in r²SCAN moved their mean barriers by up to 0.7 eV, and the standard errors leave that out.", "A stack has a gap if r²SCAN gives it over 0.3 eV at its one k-point. The others are averaged in, and the mean is unsound if they are the majority.", "By our own rule, a cell is partly crystallised if its cations' strongest Bragg peak is over half a perfect crystal's. Glassy ones have 0.15 to 0.4 of it, and some lie between.", "The hybrid's gaps of these glasses can miss those of real films by about 2 eV either way. Silica's is 9.9 eV against a measured 8.9 (Afanas'ev and Stesmans, 2000)."], "this_stack": {"electron_barrier_ev": 0.603, "hole_barrier_ev": 4.491, "r2scan_gap_at_one_k_point_ev": 0.156}, "mean_of_all_stacks": {"electron_barrier_ev": 1.416, "hole_barrier_ev": 3.678, "percent_with_a_gap": 90.0}, "partly_crystallised": false, "strongest_bragg_peak_of_the_cations": 0.195, "mean_atom_of_the_channel_faces": {"bonds_to_insulator_anions": 2.125, "bonds_to_insulator_cations": 0.062, "bonds_along_the_face": 0.0, "share_with_under_four_bonds": 0.0}, "largest_force_left_ev_angstrom": 0.324, "quench_ps": 14.4, "structure_from_learned_potential": {"lattice_angstrom": [[11.229, 0.0, 0.0], [0.0, 11.229, 0.0], [0.0, 0.0, 33.958]], "sites_fractional": [["Ge", 0.9691, 0.945, 0.4225], ["Ge", 0.2446, 0.2424, 0.4055], ["Ge", 0.9886, 0.4809, 0.4083], ["Ge", 0.2691, 0.7608, 0.4185], ["Ge", 0.4762, 0.9807, 0.4165], ["Ge", 0.7796, 0.2729, 0.4136], ["Ge", 0.5497, 0.5367, 0.4223], ["Ge", 0.749, 0.75, 0.4056], ["Ge", 0.3734, 0.1105, 0.3691], ["Ge", 0.3839, 0.6208, 0.3771], ["Ge", 0.8794, 0.1091, 0.377], ["Ge", 0.8727, 0.6176, 0.3678], ["Si", 0.13, 0.3792, 0.3669], ["Si", 0.1225, 0.8671, 0.3761], ["Si", 0.6314, 0.3828, 0.3755], ["Si", 0.6199, 0.883, 0.3714], ["Si", 0.2403, 0.9918, 0.3315], ["Si", 0.2564, 0.5049, 0.3316], ["Si", 0.7482, 0.0019, 0.3322], ["Si", 0.7454, 0.4954, 0.33], ["Ge", 0.9992, 0.2446, 0.3322], ["Ge", 0.0033, 0.7492, 0.3315], ["Ge", 0.5025, 0.2523, 0.3337], ["Ge", 0.4996, 0.7506, 0.3322], ["Ge", 0.1264, 0.1236, 0.2893], ["Ge", 0.3736, 0.3764, 0.2893], ["Ge", 0.1264, 0.6236, 0.2893], ["Ge", 0.3736, 0.8764, 0.2893], ["Ge", 0.6264, 0.1236, 0.2893], ["Ge", 0.8736, 0.3764, 0.2893], ["Ge", 0.6264, 0.6236, 0.2893], ["Ge", 0.8736, 0.8764, 0.2893], ["Ge", 0.0014, 0.9986, 0.2471], ["Ge", 0.2486, 0.2514, 0.2471], ["Ge", 0.0014, 0.4986, 0.2471], ["Ge", 0.2486, 0.7514, 0.2471], ["Ge", 0.5014, 0.9986, 0.2471], ["Ge", 0.7486, 0.2514, 0.2471], ["Ge", 0.5014, 0.4986, 0.2471], ["Ge", 0.7486, 0.7514, 0.2471], ["Ge", 0.3736, 0.1236, 0.2058], ["Ge", 0.3736, 0.6236, 0.2058], ["Ge", 0.8736, 0.1236, 0.2058], ["Ge", 0.8736, 0.6236, 0.2058], ["Si", 0.1264, 0.3764, 0.2057], ["Si", 0.1264, 0.8764, 0.2057], ["Si", 0.6264, 0.3764, 0.2057], ["Si", 0.6264, 0.8764, 0.2057], ["Si", 0.2486, 0.9986, 0.1653], ["Si", 0.2486, 0.4986, 0.1653], ["Si", 0.7486, 0.9986, 0.1653], ["Si", 0.7486, 0.4986, 0.1653], ["Ge", 0.0014, 0.2514, 0.1653], ["Ge", 0.0014, 0.7514, 0.1653], ["Ge", 0.5014, 0.2514, 0.1653], ["Ge", 0.5014, 0.7514, 0.1653], ["Ge", 0.1264, 0.1236, 0.124], ["Ge", 0.3736, 0.3764, 0.124], ["Ge", 0.1264, 0.6236, 0.124], ["Ge", 0.3736, 0.8764, 0.124], ["Ge", 0.6264, 0.1236, 0.124], ["Ge", 0.8736, 0.3764, 0.124], ["Ge", 0.6264, 0.6236, 0.124], ["Ge", 0.8736, 0.8764, 0.124], ["Ge", 0.9998, 0.0067, 0.0797], ["Ge", 0.2451, 0.2568, 0.0792], ["Ge", 0.9992, 0.5037, 0.0795], ["Ge", 0.2455, 0.7597, 0.0822], ["Ge", 0.4986, 0.0047, 0.0834], ["Ge", 0.7471, 0.254, 0.0837], ["Ge", 0.4943, 0.5106, 0.0818], ["Ge", 0.7419, 0.759, 0.0815], ["Ge", 0.3665, 0.1182, 0.0415], ["Ge", 0.3681, 0.639, 0.0391], ["Ge", 0.863, 0.131, 0.039], ["Ge", 0.8594, 0.6287, 0.0401], ["Si", 0.1368, 0.3968, 0.0351], ["Si", 0.1406, 0.8966, 0.0398], ["Si", 0.6234, 0.3835, 0.0467], ["Si", 0.6402, 0.9074, 0.0423], ["Si", 0.2656, 0.9985, 0.9867], ["Si", 0.23, 0.5541, 0.9924], ["Si", 0.7151, 0.0698, 0.9873], ["Si", 0.7488, 0.4799, 0.002], ["Ge", 0.9759, 0.2903, 0.0014], ["Ge", 0.0144, 0.7516, 0.0091], ["Ge", 0.4982, 0.2596, 0.0074], ["Ge", 0.4849, 0.8009, 0.0077], ["O", 0.0655, 0.755, 0.7956], ["O", 0.7997, 0.3059, 0.9129], ["O", 0.9784, 0.8293, 0.9646], ["Ta", 0.0231, 0.2653, 0.7871], ["Ta", 0.2506, 0.39, 0.6138], ["O", 0.2076, 0.0459, 0.7086], ["O", 0.0639, 0.4332, 0.7624], ["O", 0.5551, 0.1583, 0.6699], ["O", 0.7287, 0.2327, 0.461], ["Ta", 0.2814, 0.9254, 0.8547], ["O", 0.3045, 0.2809, 0.452], ["O", 0.9815, 0.1985, 0.5053], ["O", 0.1353, 0.391, 0.496], ["O", 0.9963, 0.4663, 0.91], ["O", 0.4068, 0.0149, 0.8299], ["O", 0.3133, 0.528, 0.5161], ["O", 0.1146, 0.9179, 0.8605], ["Ta", 0.156, 0.1558, 0.924], ["Ta", 0.0072, 0.5915, 0.7859], ["O", 0.2211, 0.919, 0.7975], ["Ta", 0.5431, 0.3, 0.7736], ["Ta", 0.557, 0.3243, 0.6689], ["O", 0.8318, 0.8059, 0.7053], ["O", 0.023, 0.5121, 0.8364], ["O", 0.6197, 0.8637, 0.6734], ["O", 0.6348, 0.9738, 0.962], ["Ta", 0.0138, 0.5804, 0.5865], ["O", 0.2135, 0.3149, 0.911], ["O", 0.3478, 0.3609, 0.5743], ["Ta", 0.3042, 0.6531, 0.8943], ["Ta", 0.5836, 0.755, 0.7867], ["Ta", 0.5736, 0.0109, 0.7033], ["O", 0.5655, 0.9155, 0.7497], ["O", 0.8193, 0.089, 0.9537], ["O", 0.419, 0.749, 0.7762], ["Ta", 0.5259, 0.9077, 0.9271], ["O", 0.0213, 0.972, 0.4686], ["O", 0.6448, 0.8389, 0.8945], ["O", 0.6301, 0.3981, 0.8061], ["O", 0.8828, 0.9089, 0.8163], ["O", 0.3786, 0.8588, 0.898], ["O", 0.6573, 0.6825, 0.7427], ["O", 0.6665, 0.3794, 0.6358], ["Ta", 0.0337, 0.9393, 0.7945], ["O", 0.3949, 0.9231, 0.9778], ["Ta", 0.1657, 0.5618, 0.4919], ["O", 0.8178, 0.6485, 0.9275], ["Ta", 0.6761, 0.7149, 0.6885], ["O", 0.0211, 0.0479, 0.9103], ["O", 0.072, 0.614, 0.5337], ["O", 0.6478, 0.8855, 0.8193], ["O", 0.9854, 0.9573, 0.7433], ["Mg", 0.6335, 0.653, 0.9243], ["O", 0.1144, 0.6391, 0.991], ["O", 0.5543, 0.142, 0.7488], ["Mg", 0.9634, 0.0113, 0.5187], ["Ta", 0.3775, 0.5813, 0.6727], ["O", 0.4912, 0.2815, 0.5162], ["O", 0.4082, 0.3959, 0.6572], ["O", 0.1919, 0.2619, 0.6494], ["Ta", 0.14, 0.2287, 0.4831], ["O", 0.0226, 0.7563, 0.5937], ["O", 0.799, 0.6292, 0.6643], ["O", 0.8986, 0.847, 0.8904], ["O", 0.0073, 0.2216, 0.7335], ["O", 0.3378, 0.7415, 0.6714], ["O", 0.7704, 0.3161, 0.5481], ["O", 0.514, 0.0742, 0.9035], ["O", 0.0341, 0.9989, 0.5699], ["Ta", 0.883, 0.1691, 0.9098], ["Ta", 0.1273, 0.1815, 0.6938], ["O", 0.2316, 0.6977, 0.4644], ["O", 0.5448, 0.6098, 0.6735], ["O", 0.0035, 0.089, 0.6708], ["O", 0.201, 0.934, 0.633], ["O", 0.4129, 0.9683, 0.6871], ["Ta", 0.2431, 0.4234, 0.7619], ["O", 0.8509, 0.8384, 0.4335], ["O", 0.0468, 0.1044, 0.8054], ["Ta", 0.4632, 0.4388, 0.5214], ["O", 0.2748, 0.0994, 0.8816], ["O", 0.7258, 0.4969, 0.8759], ["O", 0.8485, 0.5908, 0.7914], ["O", 0.2894, 0.5549, 0.948], ["O", 0.046, 0.8327, 0.676], ["O", 0.1622, 0.7406, 0.9123], ["O", 0.7966, 0.0626, 0.5268], ["Ta", 0.0526, 0.8694, 0.9175], ["O", 0.862, 0.5408, 0.5827], ["O", 0.1643, 0.3307, 0.8168], ["O", 0.6563, 0.6512, 0.4339], ["Ta", 0.8106, 0.2134, 0.5098], ["Ta", 0.2635, 0.8968, 0.6828], ["Mg", 0.5487, 0.0268, 0.7941], ["Ta", 0.037, 0.9085, 0.6129], ["O", 0.0158, 0.229, 0.9535], ["O", 0.5458, 0.1852, 0.8227], ["O", 0.0322, 0.5887, 0.6454], ["O", 0.2203, 0.8033, 0.7305], ["O", 0.2411, 0.5165, 0.8732], ["O", 0.5844, 0.6379, 0.8226], ["O", 0.0214, 0.2479, 0.8777], ["O", 0.7502, 0.0395, 0.7031], ["O", 0.8928, 0.3738, 0.4309], ["Ta", 0.1014, 0.4011, 0.8714], ["O", 0.8797, 0.9302, 0.6362], ["O", 0.4663, 0.5985, 0.8957], ["O", 0.3151, 0.5226, 0.7206], ["O", 0.2137, 0.5846, 0.7865], ["O", 0.3922, 0.3635, 0.7839], ["O", 0.0576, 0.5545, 0.4471], ["Ta", 0.8935, 0.9661, 0.691], ["O", 0.1163, 0.1745, 0.4296], ["O", 0.45, 0.3285, 0.8781], ["O", 0.5079, 0.0631, 0.4569], ["O", 0.2788, 0.5535, 0.6291], ["O", 0.5161, 0.491, 0.4701], ["Mg", 0.7137, 0.442, 0.5816], ["Mg", 0.3664, 0.4024, 0.9253], ["Ta", 0.7765, 0.9113, 0.8604], ["O", 0.2915, 0.7475, 0.843], ["O", 0.6808, 0.5053, 0.9601], ["Mg", 0.4067, 0.1672, 0.4861], ["O", 0.2439, 0.1428, 0.5113], ["O", 0.4337, 0.3443, 0.9716], ["O", 0.1845, 0.9608, 0.9455], ["O", 0.224, 0.292, 0.7298], ["Mg", 0.5539, 0.4878, 0.8551], ["O", 0.1057, 0.4335, 0.5904], ["Ta", 0.4406, 0.1664, 0.866], ["Ta", 0.8282, 0.4895, 0.9207], ["O", 0.6326, 0.1862, 0.989], ["O", 0.5672, 0.4972, 0.5576], ["Ta", 0.2509, 0.7512, 0.7808], ["O", 0.8681, 0.4084, 0.9825], ["Mg", 0.7881, 0.4555, 0.8216], ["O", 0.787, 0.071, 0.8727], ["O", 0.3744, 0.869, 0.4332], ["O", 0.5326, 0.7575, 0.9578], ["Ta", 0.959, 0.6868, 0.6816], ["O", 0.8832, 0.3141, 0.8069], ["O", 0.2485, 0.1434, 0.9705], ["O", 0.0081, 0.6281, 0.7287], ["O", 0.5827, 0.3682, 0.7231]]}, "structure_after_r2scan": {"lattice_angstrom": [[11.229, 0.0, 0.0], [0.0, 11.229, 0.0], [0.0, 0.0, 33.958]], "sites_fractional": [["Ge", 0.9726, 0.957, 0.4183], ["Ge", 0.2415, 0.2364, 0.4017], ["Ge", 0.9844, 0.4798, 0.4071], ["Ge", 0.27, 0.7451, 0.4174], ["Ge", 0.4712, 0.9727, 0.4169], ["Ge", 0.7782, 0.2695, 0.4101], ["Ge", 0.5576, 0.5402, 0.4147], ["Ge", 0.757, 0.7555, 0.4047], ["Ge", 0.3761, 0.1071, 0.3684], ["Ge", 0.3872, 0.6205, 0.374], ["Ge", 0.8782, 0.1109, 0.3741], ["Ge", 0.8746, 0.6191, 0.3669], ["Si", 0.1322, 0.3831, 0.3672], ["Si", 0.1255, 0.863, 0.3771], ["Si", 0.6354, 0.3815, 0.3726], ["Si", 0.6219, 0.8841, 0.3723], ["Si", 0.241, 0.9901, 0.3311], ["Si", 0.2572, 0.5052, 0.3302], ["Si", 0.7469, 0.0013, 0.3312], ["Si", 0.7481, 0.4973, 0.3285], ["Ge", 0.0012, 0.2474, 0.3315], ["Ge", 0.0054, 0.7508, 0.3308], ["Ge", 0.5025, 0.2515, 0.3324], ["Ge", 0.5029, 0.7538, 0.3313], ["Ge", 0.1264, 0.1236, 0.2893], ["Ge", 0.3736, 0.3764, 0.2893], ["Ge", 0.1264, 0.6236, 0.2893], ["Ge", 0.3736, 0.8764, 0.2893], ["Ge", 0.6264, 0.1236, 0.2893], ["Ge", 0.8736, 0.3764, 0.2893], ["Ge", 0.6264, 0.6236, 0.2893], ["Ge", 0.8736, 0.8764, 0.2893], ["Ge", 0.0014, 0.9986, 0.2471], ["Ge", 0.2486, 0.2514, 0.2471], ["Ge", 0.0014, 0.4986, 0.2471], ["Ge", 0.2486, 0.7514, 0.2471], ["Ge", 0.5014, 0.9986, 0.2471], ["Ge", 0.7486, 0.2514, 0.2471], ["Ge", 0.5014, 0.4986, 0.2471], ["Ge", 0.7486, 0.7514, 0.2471], ["Ge", 0.3736, 0.1236, 0.2058], ["Ge", 0.3736, 0.6236, 0.2058], ["Ge", 0.8736, 0.1236, 0.2058], ["Ge", 0.8736, 0.6236, 0.2058], ["Si", 0.1264, 0.3764, 0.2057], ["Si", 0.1264, 0.8764, 0.2057], ["Si", 0.6264, 0.3764, 0.2057], ["Si", 0.6264, 0.8764, 0.2057], ["Si", 0.2486, 0.9986, 0.1653], ["Si", 0.2486, 0.4986, 0.1653], ["Si", 0.7486, 0.9986, 0.1653], ["Si", 0.7486, 0.4986, 0.1653], ["Ge", 0.0014, 0.2514, 0.1653], ["Ge", 0.0014, 0.7514, 0.1653], ["Ge", 0.5014, 0.2514, 0.1653], ["Ge", 0.5014, 0.7514, 0.1653], ["Ge", 0.1264, 0.1236, 0.124], ["Ge", 0.3736, 0.3764, 0.124], ["Ge", 0.1264, 0.6236, 0.124], ["Ge", 0.3736, 0.8764, 0.124], ["Ge", 0.6264, 0.1236, 0.124], ["Ge", 0.8736, 0.3764, 0.124], ["Ge", 0.6264, 0.6236, 0.124], ["Ge", 0.8736, 0.8764, 0.124], ["Ge", 0.9998, 0.0041, 0.0807], ["Ge", 0.2498, 0.2495, 0.0791], ["Ge", 0.0012, 0.4968, 0.0799], ["Ge", 0.247, 0.7554, 0.0821], ["Ge", 0.4988, 0.0028, 0.0828], ["Ge", 0.7483, 0.2511, 0.0835], ["Ge", 0.4982, 0.5047, 0.0821], ["Ge", 0.7456, 0.7528, 0.0814], ["Ge", 0.3662, 0.1099, 0.0386], ["Ge", 0.3627, 0.6222, 0.0393], ["Ge", 0.8579, 0.117, 0.0397], ["Ge", 0.8576, 0.6146, 0.0398], ["Si", 0.1321, 0.3796, 0.0347], ["Si", 0.1329, 0.8868, 0.0398], ["Si", 0.6197, 0.3742, 0.0446], ["Si", 0.6324, 0.8917, 0.0411], ["Si", 0.2554, 0.9819, 0.9887], ["Si", 0.2221, 0.5358, 0.994], ["Si", 0.7031, 0.0379, 0.9921], ["Si", 0.7552, 0.4622, 0.0015], ["Ge", 0.971, 0.2682, 0.0032], ["Ge", 0.0127, 0.7345, 0.0114], ["Ge", 0.503, 0.2454, 0.0042], ["Ge", 0.4767, 0.7802, 0.0087], ["O", 0.0505, 0.7093, 0.7932], ["O", 0.7808, 0.2651, 0.9197], ["O", 0.9652, 0.8008, 0.9651], ["Ta", 0.0098, 0.2193, 0.7827], ["Ta", 0.2336, 0.3297, 0.6133], ["O", 0.1903, 0.994, 0.708], ["O", 0.0461, 0.3902, 0.7591], ["O", 0.5418, 0.1002, 0.6651], ["O", 0.7252, 0.2231, 0.4567], ["Ta", 0.2626, 0.8872, 0.854], ["O", 0.2879, 0.2535, 0.4509], ["O", 0.9639, 0.1909, 0.5065], ["O", 0.1167, 0.3644, 0.4843], ["O", 0.9662, 0.4344, 0.904], ["O", 0.3851, 0.9735, 0.8274], ["O", 0.307, 0.4878, 0.5138], ["O", 0.0935, 0.8787, 0.8582], ["Ta", 0.1366, 0.1212, 0.924], ["Ta", 0.9894, 0.5474, 0.7834], ["O", 0.2036, 0.8744, 0.796], ["Ta", 0.5192, 0.2513, 0.7682], ["Ta", 0.5377, 0.2671, 0.6632], ["O", 0.8171, 0.754, 0.705], ["O", 0.0142, 0.4756, 0.8328], ["O", 0.6063, 0.8133, 0.6714], ["O", 0.606, 0.965, 0.9618], ["Ta", 0.008, 0.5335, 0.5846], ["O", 0.1938, 0.2812, 0.9088], ["O", 0.318, 0.2632, 0.5774], ["Ta", 0.2865, 0.6149, 0.895], ["Ta", 0.5734, 0.7077, 0.7863], ["Ta", 0.5559, 0.9602, 0.7014], ["O", 0.5518, 0.8658, 0.7484], ["O", 0.8083, 0.038, 0.9567], ["O", 0.4076, 0.7032, 0.7785], ["Ta", 0.5029, 0.8894, 0.9289], ["O", 0.021, 0.0068, 0.465], ["O", 0.6217, 0.8173, 0.8958], ["O", 0.61, 0.3523, 0.7968], ["O", 0.8663, 0.8668, 0.8178], ["O", 0.3603, 0.831, 0.8972], ["O", 0.6369, 0.634, 0.74], ["O", 0.6436, 0.3322, 0.6308], ["Ta", 0.0167, 0.8932, 0.7961], ["O", 0.3773, 0.898, 0.9769], ["Ta", 0.1565, 0.5282, 0.4884], ["O", 0.7692, 0.6077, 0.9009], ["Ta", 0.6602, 0.6641, 0.6861], ["O", 0.0042, 0.0131, 0.9082], ["O", 0.0722, 0.5754, 0.5338], ["O", 0.6339, 0.8393, 0.8187], ["O", 0.9674, 0.9072, 0.7438], ["Mg", 0.6064, 0.6328, 0.922], ["O", 0.1143, 0.629, 0.9899], ["O", 0.5302, 0.0891, 0.7445], ["Mg", 0.9525, 0.9925, 0.5169], ["Ta", 0.3594, 0.534, 0.6646], ["O", 0.477, 0.2741, 0.5117], ["O", 0.3873, 0.3382, 0.6545], ["O", 0.1629, 0.2167, 0.6522], ["Ta", 0.1149, 0.1909, 0.4752], ["O", 0.0103, 0.711, 0.5957], ["O", 0.7865, 0.5837, 0.6612], ["O", 0.8837, 0.8132, 0.8927], ["O", 0.9738, 0.1706, 0.7297], ["O", 0.3077, 0.6891, 0.6657], ["O", 0.7415, 0.2787, 0.5471], ["O", 0.4915, 0.0474, 0.8995], ["O", 0.0062, 0.9509, 0.569], ["Ta", 0.8624, 0.1284, 0.9144], ["Ta", 0.1021, 0.1269, 0.694], ["O", 0.2392, 0.6593, 0.4607], ["O", 0.526, 0.5646, 0.6684], ["O", 0.9895, 0.0274, 0.6673], ["O", 0.1837, 0.891, 0.6314], ["O", 0.3962, 0.9118, 0.6853], ["Ta", 0.2233, 0.3831, 0.7551], ["O", 0.8617, 0.8451, 0.4323], ["O", 0.0332, 0.06, 0.8019], ["Ta", 0.4678, 0.4332, 0.5116], ["O", 0.2512, 0.0651, 0.8783], ["O", 0.7056, 0.4099, 0.8682], ["O", 0.8306, 0.5417, 0.7872], ["O", 0.2776, 0.5245, 0.9486], ["O", 0.0389, 0.7841, 0.6761], ["O", 0.1506, 0.7129, 0.9121], ["O", 0.7841, 0.0331, 0.5188], ["Ta", 0.0385, 0.8392, 0.9186], ["O", 0.8558, 0.4965, 0.5797], ["O", 0.1389, 0.2862, 0.8176], ["O", 0.6588, 0.6541, 0.4307], ["Ta", 0.7936, 0.1892, 0.5068], ["Ta", 0.2428, 0.847, 0.681], ["Mg", 0.5289, 0.9792, 0.7924], ["Ta", 0.0172, 0.8661, 0.6133], ["O", 0.0026, 0.1897, 0.9551], ["O", 0.5193, 0.1438, 0.8174], ["O", 0.0272, 0.5378, 0.6442], ["O", 0.2148, 0.7524, 0.73], ["O", 0.2207, 0.4814, 0.8738], ["O", 0.5784, 0.5869, 0.8209], ["O", 0.9961, 0.2125, 0.879], ["O", 0.7335, 0.9895, 0.703], ["O", 0.892, 0.3672, 0.4276], ["Ta", 0.081, 0.3581, 0.8693], ["O", 0.8607, 0.8694, 0.6379], ["O", 0.4507, 0.5636, 0.8937], ["O", 0.2798, 0.4655, 0.7103], ["O", 0.2039, 0.5381, 0.7826], ["O", 0.3709, 0.3236, 0.7771], ["O", 0.0372, 0.5566, 0.4483], ["Ta", 0.8756, 0.9127, 0.6927], ["O", 0.1062, 0.1628, 0.4187], ["O", 0.4249, 0.2944, 0.8724], ["O", 0.4973, 0.0515, 0.4587], ["O", 0.2851, 0.5005, 0.6177], ["O", 0.5191, 0.4845, 0.4614], ["Mg", 0.6966, 0.4099, 0.579], ["Mg", 0.347, 0.3656, 0.9237], ["Ta", 0.7591, 0.8709, 0.863], ["O", 0.2733, 0.709, 0.843], ["O", 0.6914, 0.4952, 0.9589], ["Mg", 0.3866, 0.1506, 0.4864], ["O", 0.2187, 0.1112, 0.5052], ["O", 0.4493, 0.3128, 0.9625], ["O", 0.1662, 0.9403, 0.9461], ["O", 0.1891, 0.2295, 0.7355], ["Mg", 0.5348, 0.4396, 0.8527], ["O", 0.0934, 0.3844, 0.5877], ["Ta", 0.413, 0.1312, 0.8617], ["Ta", 0.7984, 0.4514, 0.9123], ["O", 0.6393, 0.1665, 0.9915], ["O", 0.5606, 0.4829, 0.5527], ["Ta", 0.2383, 0.7069, 0.7813], ["O", 0.868, 0.3831, 0.9838], ["Mg", 0.7656, 0.4024, 0.814], ["O", 0.7703, 0.0307, 0.8745], ["O", 0.3708, 0.8573, 0.4327], ["O", 0.5196, 0.7358, 0.9584], ["Ta", 0.948, 0.6387, 0.6783], ["O", 0.8706, 0.2673, 0.8025], ["O", 0.2429, 0.1205, 0.9673], ["O", 0.9945, 0.5812, 0.7254], ["O", 0.5637, 0.3106, 0.7167]]}, "definitions": "The barrier for holes is the channel's valence edge less the insulator's, and that for electrons is the insulator's conduction edge less the channel's. By our own rule, the glass's valence edge passes over one filled level for every 20 anions, which in oxides usually puts it 0.2 to 0.7 eV under the highest, and with nitrogen can put it further. Its conduction edge passes over up to as many empty levels that are spread over fewer than ten atoms.", "run_times": ["r²SCAN and HSE06 on the channel's crystal in our DFT code (8 atoms): 227 s on 16 vCPUs (AMD EPYC).", "melt, quench and vibrations of the glass with PET-MAD, 6 runs (96 atoms): 1,979 to 2,067 s each on 4 vCPUs (AMD EPYC).", "r²SCAN relaxation of the glass in our DFT code, 6 runs (96 atoms): 147 to 316 s each on 16 vCPUs (AMD EPYC).", "levels of the glass in our DFT code, once with HSE06 and twice with dielectric-dependent PBE0, 6 runs (96 atoms): 260 to 437 s each on 16 vCPUs (AMD EPYC, Intel Xeon).", "melt and quench of the insulator on the channel with PET-MAD, 10 runs (232 atoms): 490 to 1,484 s each on 16 vCPUs (AMD EPYC, Intel Xeon).", "r²SCAN relaxation of the stack in our DFT code, 10 runs (232 atoms): 252 to 480 s each on 16 vCPUs (AMD EPYC, Intel Xeon)."]}